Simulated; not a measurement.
{"formula": "BiSiSe3", "space_group": "R-3", "property": "point defect", "of": {"defect": "F on Se's site"}, "method": {"name": "r²SCAN+rVV10 supercell at one k-point, searched from several starting structures in PBEsol, corrected for its size, and set against HSE06's band edges", "program": "VASP 6.6.1, with our DFT code for the band edges and the permittivity, and pydefect 0.10.1 for the correction"}, "notes": ["Charges from +1 to −1 were calculated, in a supercell of 50 atoms whose images lie 10.4 Å apart. There, at one mean-value k-point, away from Γ, VASP relaxed ten defect structures with PBEsol, and then, with r²SCAN+rVV10, the best at each charge that the defect held. A relaxation stops, often at its first step in the second functional, once it is predicted to gain under 4 meV more in the first or 8 meV in the second, and that gain is counted. One that runs out of steps may have up to 50 meV left. The size correction (after Kumagai and Oba) uses a static permittivity of 7 to 29 by axis.", "F₂ is taken as no richer than at 1000 K and 1 bar, and all else is at 0 K.", "Only the nearest neighbours are listed, so longer bonds may be left out.", "The remaining notes are on the crystal's structure and ground state.", "The ground state's two gaps alone don't show whether spin–orbit coupling has inverted the bands.", "Without spin–orbit coupling, the gap in r²SCAN+rVV10 of a compound of Pb, Bi or Po can be far wider than the real one, as it is in PbTe and Bi₂Te₃.", "With spin–orbit coupling a gap in r²SCAN+rVV10 is usually too narrow, unless the bands are inverted, so it needn't be nearer the real one than the gap without."], "caution": "Some of these results are doubtful; see the notes after them.", "structure": {"cell": {"a": 6.797, "c": 20.546}, "sites": [["Bi", "6c", 0, 0, 0.1671], ["Si", "6c", 0, 0, 0.4442], ["Se", "18f", 0.0018, 0.3207, 0.5908]], "relaxed_in": "r²SCAN+rVV10", "starting_structure": "a guess, made by putting other elements into another crystal's structure, and relaxing or resizing it with learned potentials"}, "values": {"host_band_gap_eV": 1.3, "stable_charges": [1, -1], "further_charges_may_be_stable": true, "transition_levels": [{"charges": "+1/-1", "above_valence_band_eV": 0.55, "below_conduction_band_eV": 0.75}], "formation_energy_with_fermi_level_at_valence_band_top_eV": {"+1": 0.55, "-1": 1.65}, "formation_energy_with_fermi_level_in_mid_gap_eV": 1.0, "growth_for_these_energies": {"favours_the_defect": "most", "chemical_potentials_from_elements_at_0_K_eV": {"F": -4.25, "Se": -0.8}, "in_equilibrium_with": ["elemental Bi", "elemental Si", "solid SiF₄ from the Materials Project"]}}, "ground_state": {"method": "r²SCAN+rVV10", "program": "our DFT code", "energy_above_hull_meV_per_atom": 0, "magnetic_order": "none"}, "notes_on_the_results": {"notes": ["Aligned by the mean electrostatic potential, HSE06's valence-band top lies 0.16 eV below r²SCAN+rVV10's, and its conduction-band bottom 0.10 eV above r²SCAN+rVV10's, whose gap is 1.04 eV with the supercell's settings. These values leave out spin–orbit coupling, which narrows the ground state's gap by 0.52 eV. Unless it is said below, a deep level stays put while those edges move, so its depth changes by that edge's shift.", "The level (+1/−1) takes more than one electron at once, but there the charge 0 lies 0.08 eV higher with its hole self-trapped (and its self-interaction taken out), so near that a negative U isn't shown.", "At a charge of +1, it has 1 Si at 1.65 Å, where Se had 1 Si at 2.29 Å, and lies 0.7 Å off the site. At a charge of −1, it has 1 Si at 1.63 Å, where Se had 1 Si at 2.29 Å, and lies 1.0 Å off the site.", "The following capture's numbers are only for information, and aren't settled, since one of its two states is never stable. At a charge of 0 the defect can capture an electron from the conduction-band bottom, which frees 0.83 eV. The atoms then move, by 5.0 amu^½ Å in mass-weighted distance, and give 0.45 eV to phonons, so the emission peaks at 0.38 eV. Of that relaxation, 0.10 eV is the correction for the cell's size, mostly for the ions' polarisation beyond it. The motion and its forces are only those within the cell. By the forces that set off that motion, the phonons' mean energy is 19 meV, and so the Huang–Rhys factor is 23. That makes the band 0.22 eV wide at half its height in the cold, and 0.37 eV at 300 K. The two states' parabolas cross 0.08 eV up, which is the classical barrier to capture without light. Any error in HSE06's gap passes into these energies. This capture is at the level (0/−1), 0.47 eV above the valence-band top and 0.83 eV below the conduction-band bottom. That isn't among the levels above, since the state at a charge of 0 misses being stable by 0.08 eV where it comes nearest. In that state the hole traps itself. 27% of its orbital is on one Bi, with 24% on another Bi and 27% in all on two Se, up to 6.1 Å away. The first Bi's 4 bonds to Se, of 2.86 to 3.20 Å, change by between −0.10 and +0.04 Å, and its bond to Bi, of 3.19 Å, lengthens by 0.28 Å.", "With the Fermi level at the valence-band top, the formation energy is 1.18 eV at a charge of 0. By these runs that charge is never stable."], "on_the_method": {"known_error": "Twenty donors' levels were 0.15 eV from measured ones on average, but the seven deeper than 0.1 eV were 0.4 off and the worst 1.4; formation energies were 0.5 eV off for Schottky and Frenkel pairs, nearly all in halides, and a like calculation of neutral oxygen vacancies was 0.8 eV off."}}, "run_times": {"this_property": ["Our DFT code, r²SCAN single point, 2 runs (10 atoms): 10 s (50 k-points) and 22 s (196 k-points) on 4 vCPUs (Intel Xeon).", "Our DFT code, r²SCAN single point with band energies, 2 runs (10 atoms, 50 k-points): 9 s (bands at 3 k-points) and 19 s (bands at 36 k-points) on 4 vCPUs.", "Our DFT code, HSE06 single point with band energies (10 atoms, 4×4×4 k-mesh, bands at 1 k-point): 2.0 min on 16 vCPUs (Intel Xeon).", "Our DFT code, r²SCAN single point with band energies (10 atoms, 81 k-points, bands at 4 k-points): 10 s on 4 vCPUs (Intel Xeon).", "Our DFT code, r²SCAN DFPT Γ-point phonons, permittivity and Born charges with their ground state (10 atoms, 98 k-points, further k-points of its own for the field's response): 97 s on 16 vCPUs (Intel Xeon).", "pydefect, finite-size charge corrections, 36 runs: 2 to 5 s each on 4 vCPUs, summing to 1.8 min.", "Its runs, timed or not, include those on the perfect crystal, and any on an element, but not those behind its hull of competing phases."]}}